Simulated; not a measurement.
{"material": "amorphous Sn₇Se₉₃", "family": "selector and phase-change alloys", "design": {"base": "Se", "second": "Sn", "second_percent": 7, "third": null, "third_percent": 0, "fourth": null, "fourth_percent": 0}, "nominal_atomic_percent": {"Se": 93.0, "Sn": 7.0}, "method": "One cell of this glass, which learned potentials quenched from the melt and DFT then relaxed. One cell's values scatter about the glass's. The melts were cooled under a load, which was chosen to bring six trial glasses near their measured densities. So fast a quench leaves more disorder than a real glass has, and the composition may really crystallise or unmix. VASP then calculated the cells in r²SCAN+rVV10 at one k-point, without spin. A cell counts as relaxed if no force is over 0.15 eV/Å. A learned potential proposes how the ions follow a strain or a field, and directions in which it slides are pinned. That can leave one cell's modulus a fifth too high. The moduli are Voigt's averages, an upper bound. Neighbours are counted within 0.4 Å of the sum of their covalent radii but not across four-membered rings, and their means are over the atoms. The mean bond length averages each kind of bond's median. The formation energy is from the elements' crystals and molecules, whose runs had their own cutoff and k-meshes, with no correction. The electrons' responses are plain r²SCAN's. The spectrum is of independent electrons on a finer mesh, with the empty bands raised by HSE06's shift. Tauc's line is fitted where α is 100,000 to 400,000 per cm. The index is at 1550 nm, from that spectrum alone. The index leaves out the defects' absorption, below the Tauc gap or under 0.25 eV in r²SCAN. A nearly gapless cell's index can be a fifth from the others'.", "check_against_measurements": {"summary": "Against measurements on chalcogenide films and glasses, this method's mean error, and its root-mean-square error in a change, were: density 3% low and 4% (32 cases, and 1 with no value); Young's modulus 14% low and 20% (32 cases); index 7% high and 11% (18 cases); dielectric constant κ 4% high and 24% (8 cases, and 2 with no value); Tauc gap 22% low and 29% (27 cases). Over amorphous materials of all sorts, they were 1% high and 2% for 50 bond lengths, and 1% high and 13% for 53 coordination numbers. Between like materials the Tauc gap did no better than predicting no change. There were too few cases to judge dielectric constant κ. No formation energy or thermal conductivity was compared.", "properties": {"density": {"bar": "met", "least_change_taken_as_resolved": "10%"}, "Young's modulus": {"bar": "missed, with an error in a change of 20%, against a bar of 13% and 44% for predicting no change", "least_change_taken_as_resolved": "22%"}, "refractive index": {"bar": "missed, with an error in a change of 11%, against a bar of 3.5% and 22% for predicting no change", "least_change_taken_as_resolved": "13%"}, "mean bond length": {"bar": "missed, with an error in a change of 2.7% among films, against a bar of 2% and 22% for predicting no change", "least_change_taken_as_resolved": "4%"}, "mean coordination number": {"bar": "missed, with an error in a change of 13% (15% among films), against a bar of 10% and 69% for predicting no change", "least_change_taken_as_resolved": "17%"}}, "failed": {"Tauc gap, between like materials": "an error in a change of 29%, against a bar of 9% and 24% for predicting no change"}}, "atoms_in_the_cell": {"Se": 93, "Sn": 7}, "density_g_per_cm3": 4.402, "youngs_modulus_gpa": 12.979, "mean_coordination": 2.14, "mean_bond_length_angstrom": 2.421, "formation_energy_ev_per_atom": 0.023, "bulk_modulus_gpa": 10.704, "shear_modulus_gpa": 5.0, "failures": [], "structure_from_the_learned_potential": {"cubic_cell_side_angstrom": 14.646, "positions_angstrom": {"Se": [[1.185, 11.491, 3.358], [11.772, 11.386, 8.193], [13.845, 4.444, 8.453], [10.559, 9.379, 12.803], [7.91, 5.069, 1.653], [8.131, 7.126, 2.787], [8.72, 2.299, 14.184], [2.132, 4.051, 6.99], [6.688, 7.108, 9.145], [13.477, 12.783, 8.984], [5.793, 1.491, 13.572], [6.598, 8.566, 1.787], [13.848, 11.315, 12.338], [1.266, 1.839, 6.674], [6.49, 11.087, 5.074], [5.753, 0.522, 4.87], [14.12, 2.239, 9.216], [12.568, 0.188, 5.639], [10.655, 9.827, 1.841], [14.612, 8.06, 7.373], [13.96, 14.326, 14.599], [12.817, 3.831, 5.103], [14.565, 9.615, 13.801], [2.027, 10.844, 1.139], [10.426, 0.179, 1.981], [12.724, 10.83, 2.445], [11.37, 7.578, 5.502], [0.612, 2.249, 11.283], [7.89, 14.244, 5.277], [6.384, 12.371, 13.216], [9.676, 5.645, 12.185], [2.122, 8.774, 6.771], [2.809, 7.828, 2.826], [6.277, 14.149, 0.11], [3.62, 0.083, 11.011], [4.322, 11.223, 1.428], [0.494, 12.724, 7.335], [6.728, 3.58, 3.064], [7.177, 3.434, 10.092], [13.622, 7.976, 5.158], [3.142, 4.376, 9.136], [2.375, 0.786, 4.895], [14.447, 7.121, 1.684], [4.729, 1.559, 8.276], [12.479, 3.609, 13.915], [4.315, 13.125, 2.825], [13.405, 6.421, 11.312], [2.343, 6.424, 4.621], [9.249, 1.48, 4.827], [8.543, 12.214, 12.276], [12.17, 9.299, 9.263], [1.619, 1.754, 2.841], [11.171, 13.09, 4.837], [5.668, 2.377, 6.28], [1.097, 6.245, 11.814], [2.297, 6.492, 9.846], [3.526, 1.444, 12.957], [8.602, 7.381, 7.855], [10.279, 8.831, 10.514], [8.352, 13.076, 10.114], [12.298, 1.554, 2.359], [5.765, 10.579, 9.066], [3.533, 7.798, 13.756], [4.538, 5.886, 5.346], [12.265, 6.82, 0.913], [1.724, 9.944, 10.571], [4.991, 6.134, 14.444], [1.743, 13.437, 11.485], [8.585, 10.251, 4.691], [9.73, 2.248, 6.969], [4.347, 12.298, 8.177], [9.13, 11.372, 2.633], [3.17, 11.814, 4.498], [11.506, 0.689, 7.615], [7.876, 11.32, 8.574], [5.329, 7.988, 5.935], [11.411, 3.571, 3.198], [2.904, 11.427, 11.942], [11.579, 0.217, 11.356], [0.947, 5.421, 0.434], [12.432, 11.09, 4.757], [3.6, 2.12, 1.663], [10.066, 0.334, 14.35], [5.482, 4.912, 12.501], [7.049, 8.751, 12.87], [8.473, 5.641, 6.234], [14.272, 3.556, 0.812], [4.454, 4.049, 2.801], [11.094, 2.34, 10.406], [11.614, 5.169, 8.915], [12.542, 12.662, 13.726], [4.877, 8.883, 12.068], [6.567, 1.171, 9.643]], "Sn": [[7.336, 6.521, 11.614], [11.013, 5.114, 6.424], [13.318, 1.453, 12.804], [4.96, 9.294, 3.691], [12.667, 7.961, 13.263], [9.115, 3.19, 11.793], [2.158, 10.948, 8.216]]}}, "structure_relaxed_by_dft": {"cubic_cell_side_angstrom": 14.556, "positions_angstrom": {"Se": [[1.174, 10.908, 3.296], [11.802, 11.126, 8.077], [13.713, 4.456, 8.548], [10.425, 9.362, 12.702], [8.076, 4.803, 1.668], [8.236, 6.833, 2.855], [8.553, 2.145, 14.185], [2.044, 4.104, 6.982], [6.592, 6.857, 9.134], [13.44, 12.598, 8.898], [5.62, 1.594, 13.348], [6.936, 8.345, 1.63], [13.585, 11.356, 12.219], [1.235, 1.857, 6.784], [6.34, 11.057, 4.701], [5.743, 0.584, 4.843], [14.009, 2.256, 9.377], [12.55, 0.15, 5.741], [10.66, 9.867, 1.737], [0.118, 7.946, 7.268], [13.959, 14.239, 0.044], [12.829, 3.75, 5.255], [14.439, 9.649, 13.595], [1.969, 10.847, 1.022], [10.389, 0.076, 2.143], [12.719, 10.894, 2.43], [11.296, 7.473, 5.55], [0.49, 2.479, 11.473], [7.838, 14.143, 5.326], [6.133, 12.549, 12.438], [9.474, 5.611, 12.415], [2.243, 8.731, 6.603], [3.115, 7.571, 2.553], [5.882, 13.999, 14.265], [3.381, 0.221, 10.722], [4.264, 11.06, 1.275], [0.51, 12.636, 7.21], [6.818, 3.285, 2.974], [7.11, 3.423, 10.095], [13.545, 7.798, 5.106], [3.125, 4.573, 9.06], [2.386, 0.795, 5.053], [14.444, 7.135, 1.627], [4.724, 1.734, 8.178], [12.226, 3.619, 14.074], [4.066, 13.042, 2.632], [13.315, 6.36, 11.366], [2.487, 6.293, 4.406], [9.301, 1.41, 4.948], [8.454, 12.236, 11.998], [12.2, 9.099, 9.24], [1.623, 1.708, 2.973], [11.149, 12.967, 4.935], [5.728, 2.484, 6.187], [1.107, 6.256, 11.81], [2.206, 6.635, 9.78], [3.395, 1.712, 12.56], [8.49, 7.269, 7.829], [10.244, 8.686, 10.421], [8.686, 13.041, 9.843], [12.276, 1.471, 2.496], [5.784, 10.813, 9.247], [3.599, 8.137, 13.887], [4.623, 5.736, 5.247], [12.205, 6.867, 1.0], [1.615, 9.95, 10.412], [4.604, 5.981, 14.408], [1.577, 13.477, 11.466], [8.513, 10.315, 4.554], [9.755, 2.169, 7.105], [4.316, 12.371, 8.168], [9.099, 11.405, 2.489], [3.097, 11.808, 4.369], [11.528, 0.576, 7.748], [7.885, 11.246, 8.45], [5.43, 7.865, 5.756], [11.432, 3.519, 3.339], [2.749, 11.446, 11.828], [11.506, 0.239, 11.414], [0.936, 5.342, 0.409], [12.395, 10.96, 4.764], [3.531, 1.908, 1.64], [9.945, 0.215, 14.43], [5.175, 5.04, 12.365], [6.986, 8.9, 12.587], [8.39, 5.471, 6.285], [14.135, 3.545, 0.946], [4.568, 3.855, 2.554], [11.026, 2.404, 10.48], [11.478, 5.182, 8.994], [12.422, 12.657, 13.788], [4.712, 8.739, 11.936], [6.531, 1.169, 9.53]], "Sn": [[7.201, 6.519, 11.66], [10.953, 5.011, 6.492], [13.136, 1.508, 12.933], [5.205, 8.997, 3.441], [12.529, 7.966, 13.232], [8.995, 3.16, 11.843], [2.211, 10.89, 8.077]]}}, "run_times": ["melt and quench on a learned NEP in LAMMPS, and an anneal on PET-MAD-S 1.6, 6 runs (100 atoms): 1,297 to 1,346 s each on 4 vCPUs (AMD EPYC).", "r²SCAN+rVV10 relaxation in VASP, 6 runs (100 atoms): 724 to 2,527 s each on 16 vCPUs (AMD EPYC, Intel Xeon).", "r²SCAN response to a field in VASP, 2 runs (100 atoms): 2,665 to 3,244 s each on 16 vCPUs (AMD EPYC).", "r²SCAN+rVV10 force constants in VASP, 2 runs (100 atoms): 644 to 699 s each on 16 vCPUs (AMD EPYC).", "r²SCAN+rVV10 elastic constants in VASP, 5 runs (100 atoms): 924 to 2,716 s each on 16 vCPUs (AMD EPYC, Intel Xeon).", "HSE06 levels in VASP, 4 runs (100 atoms): 194 to 273 s each on 16 vCPUs (AMD EPYC, Intel Xeon).", "r²SCAN optical spectrum in VASP, 4 runs (100 atoms): 635 to 715 s each on 16 vCPUs (AMD EPYC).", "r²SCAN response to a field in VASP, with no result, 2 runs: 69 to 7,841 s each on 16 vCPUs (AMD EPYC, Intel Xeon).", "r²SCAN+rVV10 elastic constants in VASP, with no result: 1,234 s on 16 vCPUs (AMD EPYC)."]}